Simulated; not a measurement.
{"series": "Guests put into the same voids of amorphous Ni₅₀Zr₅₀, in which only the guest changes", "guest": "Mo", "host": "amorphous Ni₅₀Zr₅₀", "what": "One extra Mo atom, put in turn into each cell's roomiest void and the roomiest that lies 4.5 Å or more from that, and the lowest way that was found out of the place in which it comes to rest. That can be the site of a host atom, which it has pushed away. These are single hops, often uphill or with neighbours moving too, and not a path across the film.", "method": "Plane-wave PAW DFT in our DFT code, in neutral cells at the host's own lattice, with a Gaussian smearing of 0.1 eV and no vibrational terms. r²SCAN relaxed the atoms to about 0.025 eV/Å, and ran climbing-image elastic bands to 0.06, at the one k-point (¼, ¼, ¼) and without the program's default test that a top has only one unstable direction. Its energies are single points with a search for lower electronic states, on a shifted 2×2×2 mesh, with a smooth cutoff centred on 510 eV, and are extrapolated to no smearing. PBEsol and RPBE have the same structures, scaled to the host's volume in that functional, with no relaxation or search of their own, so a very low barrier can come out negative. They start from r²SCAN's state, or for a foreign guest from V to Ni afresh, with a moment on it.", "search": "The learned potential PET-MAD-S 1.6 let the guest fall, up to six times, to any lower state that it found within 2 Å or behind a barrier under 0.3 eV. It then pulled it in up to 16 directions until it rested in a well 2 Å or more away, and relaxed up to six of those paths. r²SCAN ran up to four of the lowest. From r²SCAN's start, another learned potential then made bands to up to 32 points around the guest, and r²SCAN ran up to three of the lowest. Where r²SCAN met a lower start, both searches proposed again from there, for up to six rounds in all. r²SCAN's lowest band from the last start that moves the guest 1.8 Å or more is given, with any that ends in a well preferred.", "definitions": "The solution energy is the cell's with the guest, less the host's and that of an atom of the guest's element. Where the host relaxed to a lower state once the guest was taken out, that state is the reference (host_settled_by_eV). The barrier is the path's top over its start, and the top over the element is the sum of those two. Any settling of the glass along the path counts in its top and end. An element's reference is its crystal, relaxed in each functional: body-centred cubic Mo. A rate is (kT/h) exp(−barrier/kT), with that prefactor assumed, for a guest that is already at the start. It ignores the hop back, and so is no rate of diffusion. Neighbours lie within 0.45 Å of the sum of the two covalent radii. Charges and volumes are Bader's, and are null where the program warned of unstable basins at or beside the guest, and for Be, whose charges proved erratic. Moments are Hirshfeld's, and in a host that is otherwise no magnet a small one on the cell alone may be an artefact. atoms_near lists those within 3.6 Å of the guest, by their x, y and z from it in Å. band is at the one k-point, and gives each image's distance of the guest from its start in Å, and its energy in eV. Of the other bands, an unfinished one was usually stopped as too high, so its top is no saddle, and one to no well ends under 0.05 eV below its top. band's_warnings are the program's own codes. estimated_change_at_a_relaxed_volume_eV comes from the pressures and the bulk modulus, and isn't included in any value.", "lab_check": "This missed its check. In 16 scored cases in glasses of metals alone, the main method's mean barrier was on average 48% from the measured activation energy of diffusion (Hahn et al., 1987; Dörner and Mehrer, 1991; Sharma et al., 1994; Faupel et al., 2003; Rigoni et al., 2024), and too low in all, where our mark was 20%. So these single hops' barriers and rates shouldn't be taken for those of long-range diffusion. Changes between guests in one glass were off by a mean of 0.18 eV, or 65% of their measured size, and 8 of the 8 over 0.3 eV had the right sign. Ag's mean barrier in CuZr was 32% over a doubtful measurement that we had set aside beforehand. No solution energy was checked.", "known_errors": "Sites differ, so in nitrides and carbides a case's mean solution energy has a standard error of about 0.24 eV (34% of its typical size), and its mean barrier one of 0.23 eV (18%). In other hosts those are 0.16 eV (26%) and 0.18 eV (16%). A missed path leaves a barrier too high, and a missed site leaves a solution energy too high and usually its barrier too low. A settling of the glass that no run exposed counts as binding, and leaves a solution energy too low. The later rounds of the search lowered the first round's top by over 0.1 eV in 161 of 791 voids. In 5% of hops the motion across the top is chiefly the host's, so the barrier of the guest's own step may differ. In 15 cases, a search twice as hard from another seed moved 90 solution energies by a mean of 0.24 eV (31% of their mean size): 22 down and 14 up by over 0.1 eV, and at worst by 2.0. It moved 88 barriers by a mean of 0.29 eV (22% of their mean size): 22 down and 24 up by over 0.1 eV, and at worst by 2.5. It moved those 15 cases' mean barriers by a mean of 0.16 eV (12% of their mean size). Going from the one k-point to the mesh moved 1309 barriers of voids and vacancies by a mean of 0.05 eV (5% of their mean size), and a 3×3×3 mesh then moved 16 voids' barriers by a mean of 0.02 eV (1% of their mean size). VASP's r²SCAN, on the same structures, differed from 23 barriers by a mean of 0.005 eV (0.5% of their mean size). The test of a top's order left 13 voids' barriers unchanged, 12 of them in metallic glasses. Three more, in trial cells of nitrides, gave no comparison, as the repeat found a lower start. No larger cell was tried.", "the_host": {"cells": "3 periodic cells with no surface, chosen from four or five for a low energy and no strong Bragg peak, though so small a cell can be partly ordered or demixed. Learned potentials quenched them from the melt (NEP89, under 1 GPa, at about 1, 20 and 30 K/ps). The learned PET-MAD-S 1.6 annealed each briefly and kept whichever of 380 or more local disturbances, swaps of unlike atoms among them, lowered it, and r²SCAN relaxed it to about zero stress. Such a glass can still settle further, and a deposited film can be more porous, less pure or crystalline.", "atoms_in_a_cell": {"Ni": 50, "Zr": 50}, "in_r²SCAN_without_spin": {"density_g_cm3": 7.52, "one_cell's_rough_bulk_modulus_GPa": 140, "states_at_the_Fermi_level_per_eV_and_atom": 0.84, "mean_Bader_charges_e": {"Ni": -1.28, "Zr": 1.28}}}, "over_the_voids": {"solution_energy_eV": {"count": 6, "mean": {"PBEsol": 0.84, "RPBE": 0.86}, "r²SCAN's_range": [1.3], "r²SCAN's_standard_error": 0.11, "methods'_agreement_beyond_0.05_eV": {"on_each_member's_sign": {"agree": 6, "disagree": 0}, "on_each_pair's_order": {"agree": 13, "disagree": 0, "too_close_to_tell": 2}}}, "barrier_eV": {"count": 6, "mean": {"r²SCAN": 0.93, "PBEsol": 0.93}, "r²SCAN's_range": [0.4, 1.28], "r²SCAN's_standard_error": 0.15, "methods'_agreement_beyond_0.05_eV": {"on_each_member's_sign": {"agree": 6, "disagree": 0}, "on_each_pair's_order": {"agree": 12, "disagree": 1, "too_close_to_tell": 2}}}, "top_over_the_element_eV": {"count": 6, "mean": {"r²SCAN": 1.81, "PBEsol": 1.77, "RPBE": 1.69}, "r²SCAN's_range": [1.55], "r²SCAN's_standard_error": 0.08, "methods'_agreement_beyond_0.05_eV": {"on_each_member's_sign": {"agree": 6, "disagree": 0}, "on_each_pair's_order": {"agree": 13, "disagree": 0, "too_close_to_tell": 2}}}}, "voids": [{"cell": 1, "barrier_eV": {"PBEsol": 1.06, "RPBE": 1.0}, "end_over_start_eV": {"PBEsol": 0.52, "RPBE": 0.53}, "log10_of_the_hop's_rate_per_s": {"100 °C": {"r²SCAN": -1.8, "PBEsol": -1.4, "RPBE": -0.6, "spread": 1.2}, "400 °C": {"r²SCAN": 5.0, "PBEsol": 5.2, "RPBE": 5.7, "spread": 0.7}}, "in_r²SCAN": {"start's_distance_from_the_void_Å": 1.2, "at_the_start": {"neighbours": {"Ni": {"count": 6, "shortest_Å": 2.44, "mean_Å": 2.72}, "Zr": {"count": 8, "shortest_Å": 2.67, "mean_Å": 3.18}}, "charge_e": -0.16, "volume_Å³": 18.9, "moment_μB": 0.0}, "host_atoms_displaced_over_1_Å_at_the_start": {"Ni": 1}, "rise_in_the_cell's_pressure_on_insertion_GPa": 1.35, "estimated_change_at_a_relaxed_volume_eV": {"solution_energy": -0.07, "barrier": -0.03}, "at_the_top": {"neighbours": {"Ni": {"count": 6, "shortest_Å": 2.31, "mean_Å": 2.6}, "Zr": {"count": 7, "shortest_Å": 2.54, "mean_Å": 3.19}}, "charge_e": -0.26, "volume_Å³": 17.9, "moment_μB": 0.0, "atoms_near": "Ni 0.24 -1.74 1.50; Ni -1.32 1.98 0.45; Zr 0.99 1.57 -1.74; Ni -0.89 0.33 2.41; Zr -2.46 -0.73 0.41; Ni 0.68 -1.05 -2.33; Ni 2.42 1.04 0.48; Zr 2.48 -1.37 -0.45; Ni 0.04 -2.88 -0.79; Zr -2.34 0.88 -2.24; Zr 1.71 0.93 2.92"}, "moving_most_across_the_top": "the guest", "at_the_end": {"neighbours": {"Ni": {"count": 5, "shortest_Å": 2.43, "mean_Å": 2.62}, "Zr": {"count": 7, "shortest_Å": 2.63, "mean_Å": 3.01}}, "charge_e": -0.65, "volume_Å³": 19.6, "moment_μB": 0.0}, "jump_Å": 2.6, "neighbours_left_behind": 7, "other_atoms_that_moved_over_1_Å": ["Zr 2.0", "Zr 1.4", "Ni 1.4", "Ni 1.2", "Ni 1.1", "Ni 1.1", "Ni 1.0"], "band": [[0.0, 0.0], [0.5, 0.21], [0.8, -0.01], [0.8, 0.33], [1.2, 1.08], [1.9, 1.19], [2.3, 1.11], [2.5, 1.02], [2.6, 0.89], [2.6, 0.59], [2.6, 0.45]], "other_bands'_tops_eV": ["1.19", "1.19", "1.37 (unfinished)", "1.51 (unfinished)", "1.54 (unfinished)", "1.63 (unfinished)"], "moved_with_spin": false, "rise_in_the_cell's_pressure_from_start_to_top_GPa": 0.26}}, {"cell": 1, "solution_energy_eV": {"r²SCAN": 0.97, "PBEsol": 1.05, "RPBE": 1.03}, "barrier_eV": {"r²SCAN": 0.58, "PBEsol": 0.44, "RPBE": 0.36}, "top_over_the_element_eV": {"r²SCAN": 1.55, "PBEsol": 1.49, "RPBE": 1.39}, "end_over_start_eV": {"r²SCAN": -0.03, "PBEsol": -0.16, "RPBE": -0.1}, "log10_of_the_hop's_rate_per_s": {"100 °C": {"r²SCAN": 5.0, "PBEsol": 6.9, "RPBE": 8.0, "spread": 3.0}, "400 °C": {"r²SCAN": 8.8, "PBEsol": 9.8, "RPBE": 10.5, "spread": 1.7}}, "in_r²SCAN": {"start's_distance_from_the_void_Å": 1.3, "at_the_start": {"neighbours": {"Ni": {"count": 5, "shortest_Å": 2.44, "mean_Å": 2.67}, "Zr": {"count": 8, "shortest_Å": 2.58, "mean_Å": 3.15}}, "charge_e": -0.36, "volume_Å³": 19.4, "moment_μB": 0.0, "atoms_near": "Ni -0.12 -1.48 -1.94; Ni 1.56 -1.93 -0.13; Zr 2.03 0.47 -1.52; Ni 0.45 0.81 2.46; Ni 1.34 2.19 0.59; Zr -2.40 -0.26 1.10; Zr 0.07 -1.81 2.36; Zr -0.40 2.85 -1.18; Ni -2.74 1.34 -0.85; Zr -1.38 0.88 -2.90; Zr 2.92 -0.02 1.70; Zr -2.58 -1.96 -1.50; Zr -0.90 2.93 1.85"}, "host_atoms_displaced_over_1_Å_at_the_start": {"Zr": 1}, "rise_in_the_cell's_pressure_on_insertion_GPa": 1.67, "estimated_change_at_a_relaxed_volume_eV": {"solution_energy": -0.1, "barrier": 0.01}, "at_the_top": {"neighbours": {"Ni": {"count": 4, "shortest_Å": 2.49, "mean_Å": 2.65}, "Zr": {"count": 7, "shortest_Å": 2.59, "mean_Å": 2.92}}, "charge_e": -0.85, "volume_Å³": 20.8, "moment_μB": 0.0}, "moving_most_across_the_top": "Ni, 4.2 Å from the guest", "at_the_end": {"neighbours": {"Ni": {"count": 3, "shortest_Å": 2.45, "mean_Å": 2.71}, "Zr": {"count": 9, "shortest_Å": 2.55, "mean_Å": 3.07}}, "charge_e": -1.28, "volume_Å³": 23.7, "moment_μB": 0.0}, "jump_Å": 2.09, "neighbours_left_behind": 4, "other_atoms_that_moved_over_1_Å": ["Ni 2.2", "Ni 2.1", "Zr 1.4", "Ni 1.4", "Ni 1.4", "Zr 1.2", "Ni 1.2", "Zr 1.0", "Zr 1.0"], "band": [[0.0, 0.0], [0.1, 0.04], [0.2, 0.34], [0.6, 0.47], [1.0, 0.5], [1.2, 0.57], [1.4, 0.51], [1.7, 0.54], [1.9, 0.42], [2.0, 0.1], [2.1, -0.12]], "other_bands'_tops_eV": ["0.70", "0.95 (unfinished)", "1.00 (unfinished)", "1.21 (unfinished)", "1.28 (unfinished)"], "moved_with_spin": false, "rise_in_the_cell's_pressure_from_start_to_top_GPa": -0.08}}, {"cell": 2, "took_the_site_of_a_host_atom": "Ni", "solution_energy_eV": {"PBEsol": 0.51, "RPBE": 0.57}, "barrier_eV": {"r²SCAN": 1.28, "PBEsol": 1.3, "RPBE": 1.11}, "top_over_the_element_eV": {"r²SCAN": 1.83, "PBEsol": 1.81, "RPBE": 1.68}, "end_over_start_eV": {"PBEsol": 1.15, "RPBE": 1.01}, "log10_of_the_hop's_rate_per_s": {"100 °C": {"r²SCAN": -4.4, "PBEsol": -4.6, "RPBE": -2.1, "spread": 2.5}, "400 °C": {"r²SCAN": 3.6, "PBEsol": 3.4, "RPBE": 4.8, "spread": 1.4}}, "in_r²SCAN": {"start's_distance_from_the_void_Å": 1.6, "at_the_start": {"neighbours": {"Ni": {"count": 4, "shortest_Å": 2.52, "mean_Å": 2.76}, "Zr": {"count": 8, "shortest_Å": 2.67, "mean_Å": 3.0}}, "charge_e": -0.8, "volume_Å³": 21.4, "moment_μB": 0.0}, "host_atoms_displaced_over_1_Å_at_the_start": {"Ni": 1}, "rise_in_the_cell's_pressure_on_insertion_GPa": 1.14, "estimated_change_at_a_relaxed_volume_eV": {"solution_energy": -0.05, "barrier": -0.05}, "at_the_top": {"neighbours": {"Ni": {"count": 4, "shortest_Å": 2.38, "mean_Å": 2.61}, "Zr": {"count": 8, "shortest_Å": 2.58, "mean_Å": 3.09}}, "charge_e": -0.75, "volume_Å³": 20.7, "moment_μB": 0.0}, "moving_most_across_the_top": "Ni, 2.4 Å from the guest", "at_the_end": {"neighbours": {"Ni": {"count": 4, "shortest_Å": 2.41, "mean_Å": 2.61}, "Zr": {"count": 8, "shortest_Å": 2.61, "mean_Å": 3.03}}, "charge_e": -0.73, "volume_Å³": 20.8, "moment_μB": 0.0}, "jump_Å": 2.61, "neighbours_left_behind": 5, "other_atoms_that_moved_over_1_Å": ["Zr 1.6", "Ni 1.5", "Ni 1.2", "Ni 1.1", "Ni 1.1", "Ni 1.1"], "band": [[0.0, 0.0], [0.4, 0.42], [0.9, 0.77], [1.3, 0.71], [1.4, 0.7], [1.2, 0.57], [1.3, 0.5], [1.5, 0.4], [1.7, 0.83], [2.0], [2.6, 1.02]], "other_bands'_tops_eV": ["1.18", "1.39 (to no well)", "1.66 (unfinished)", "2.25 (unfinished)", "1.64 (unfinished)"], "moved_with_spin": false, "rise_in_the_cell's_pressure_from_start_to_top_GPa": 0.48}}, {"cell": 2, "solution_energy_eV": {"r²SCAN": 1.3, "PBEsol": 1.21, "RPBE": 1.19}, "barrier_eV": {"r²SCAN": 0.4, "PBEsol": 0.39, "RPBE": 0.36}, "top_over_the_element_eV": {"r²SCAN": 1.7, "PBEsol": 1.6, "RPBE": 1.55}, "end_over_start_eV": {"r²SCAN": 0.25, "PBEsol": 0.31, "RPBE": 0.26}, "log10_of_the_hop's_rate_per_s": {"100 °C": {"r²SCAN": 7.5, "PBEsol": 7.6, "RPBE": 8.1, "spread": 0.6}, "400 °C": {"r²SCAN": 10.2, "PBEsol": 10.2, "RPBE": 10.5, "spread": 0.3}}, "in_r²SCAN": {"start's_distance_from_the_void_Å": 0.5, "at_the_start": {"neighbours": {"Ni": {"count": 4, "shortest_Å": 2.48, "mean_Å": 2.67}, "Zr": {"count": 7, "shortest_Å": 2.48, "mean_Å": 2.84}}, "charge_e": -0.95, "volume_Å³": 20.6, "moment_μB": 0.0, "atoms_near": "Zr -0.66 2.24 -0.82; Ni -2.46 -0.34 -0.06; Zr 2.34 -0.91 0.29; Ni 0.74 -0.16 2.55; Ni 2.00 1.67 -0.67; Zr -0.36 -2.00 -1.84; Zr -0.72 -2.10 1.60; Ni -1.67 0.15 -2.28; Zr -1.84 0.94 2.09; Zr 1.39 0.48 -2.86; Zr 1.30 2.44 1.70"}, "host_atoms_displaced_over_1_Å_at_the_start": {}, "rise_in_the_cell's_pressure_on_insertion_GPa": 1.35, "estimated_change_at_a_relaxed_volume_eV": {"solution_energy": -0.07, "barrier": -0.01}, "at_the_top": {"neighbours": {"Ni": {"count": 4, "shortest_Å": 2.46, "mean_Å": 2.77}, "Zr": {"count": 6, "shortest_Å": 2.67, "mean_Å": 2.86}}, "charge_e": -0.8, "volume_Å³": 22.4, "moment_μB": 0.0}, "moving_most_across_the_top": "the guest", "at_the_end": {"neighbours": {"Ni": {"count": 4, "shortest_Å": 2.61, "mean_Å": 2.74}, "Zr": {"count": 9, "shortest_Å": 2.54, "mean_Å": 3.15}}, "charge_e": -0.74, "volume_Å³": 21.7, "moment_μB": 0.0}, "jump_Å": 2.84, "neighbours_left_behind": 5, "other_atoms_that_moved_over_1_Å": ["Ni 1.3"], "band": [[0.0, 0.0], [0.3, 0.03], [0.5, 0.05], [1.1, 0.3], [1.8, 0.38], [2.2, 0.39], [2.5, 0.36], [2.7, 0.31], [2.8, 0.26]], "other_bands'_tops_eV": ["0.39", "0.78", "0.57 (unfinished)", "0.78 (unfinished)"], "moved_with_spin": false, "rise_in_the_cell's_pressure_from_start_to_top_GPa": 0.07}}, {"cell": 3, "took_the_site_of_a_host_atom": "Ni", "solution_energy_eV": {"r²SCAN": 0.99, "PBEsol": 0.82, "RPBE": 0.94}, "barrier_eV": {"r²SCAN": 1.0, "PBEsol": 1.11, "RPBE": 0.96}, "top_over_the_element_eV": {"r²SCAN": 1.99, "PBEsol": 1.92, "RPBE": 1.9}, "end_over_start_eV": {"r²SCAN": 0.9, "PBEsol": 1.05, "RPBE": 0.9}, "log10_of_the_hop's_rate_per_s": {"100 °C": {"r²SCAN": -0.6, "PBEsol": -2.0, "RPBE": -0.1, "spread": 1.9}, "400 °C": {"r²SCAN": 5.6, "PBEsol": 4.9, "RPBE": 6.0, "spread": 1.1}}, "in_r²SCAN": {"start's_distance_from_the_void_Å": 2.2, "at_the_start": {"neighbours": {"Ni": {"count": 4, "shortest_Å": 2.58, "mean_Å": 2.68}, "Zr": {"count": 7, "shortest_Å": 2.47, "mean_Å": 2.86}}, "charge_e": -0.89, "volume_Å³": 20.5, "moment_μB": 0.0}, "host_atoms_displaced_over_1_Å_at_the_start": {"Ni": 4, "Zr": 3}, "rise_in_the_cell's_pressure_on_insertion_GPa": 1.26, "estimated_change_at_a_relaxed_volume_eV": {"solution_energy": -0.06, "barrier": -0.03}, "at_the_top": {"neighbours": {"Ni": {"count": 2, "shortest_Å": 2.65, "mean_Å": 2.87}, "Zr": {"count": 7, "shortest_Å": 2.63, "mean_Å": 2.82}}, "charge_e": -1.19, "volume_Å³": 23.4, "moment_μB": 0.0}, "moving_most_across_the_top": "the guest", "at_the_end": {"neighbours": {"Ni": {"count": 4, "shortest_Å": 2.54, "mean_Å": 2.91}, "Zr": {"count": 7, "shortest_Å": 2.64, "mean_Å": 2.88}}, "charge_e": -1.09, "volume_Å³": 22.5, "moment_μB": 0.0}, "jump_Å": 2.34, "neighbours_left_behind": 5, "other_atoms_that_moved_over_1_Å": ["Ni 2.6", "Ni 1.4"], "band": [[0.0, 0.0], [0.1, 0.08], [0.2, 0.15], [0.2, 0.19], [0.2, 0.23], [0.3, 0.44], [1.0, 0.83], [1.5, 0.93], [2.0, 1.08], [2.2, 1.0], [2.3, 0.94]], "other_bands'_tops_eV": ["1.20", "1.23", "1.37", "1.53", "1.23 (unfinished)"], "moved_with_spin": false, "rise_in_the_cell's_pressure_from_start_to_top_GPa": 0.33}}, {"cell": 3, "took_the_site_of_a_host_atom": "Zr", "barrier_eV": {"PBEsol": 1.27, "RPBE": 1.18}, "end_over_start_eV": {"PBEsol": 0.67, "RPBE": 0.68}, "log10_of_the_hop's_rate_per_s": {"100 °C": {"r²SCAN": -3.7, "PBEsol": -4.3, "RPBE": -3.1, "spread": 1.2}, "400 °C": {"r²SCAN": 4.0, "PBEsol": 3.6, "RPBE": 4.3, "spread": 0.7}}, "in_r²SCAN": {"start's_distance_from_the_void_Å": 1.5, "at_the_start": {"neighbours": {"Ni": {"count": 3, "shortest_Å": 2.44, "mean_Å": 2.7}, "Zr": {"count": 9, "shortest_Å": 2.64, "mean_Å": 3.09}}, "charge_e": -0.7, "volume_Å³": 20.9, "moment_μB": 0.0}, "host_atoms_displaced_over_1_Å_at_the_start": {"Ni": 1, "Zr": 1}, "rise_in_the_cell's_pressure_on_insertion_GPa": 1.49, "estimated_change_at_a_relaxed_volume_eV": {"solution_energy": -0.08, "barrier": -0.04}, "at_the_top": {"neighbours": {"Ni": {"count": 4, "shortest_Å": 2.31, "mean_Å": 2.68}, "Zr": {"count": 7, "shortest_Å": 2.54, "mean_Å": 2.94}}, "charge_e": -0.86, "volume_Å³": 20.3, "moment_μB": 0.0, "atoms_near": "Ni -0.79 0.93 1.96; Ni 1.28 1.31 -1.70; Zr -1.77 -0.86 -1.61; Zr -0.44 -2.48 0.78; Zr 2.42 0.76 0.75; Zr 1.55 -1.44 -1.72; Zr -0.12 2.91 -0.16; Ni 0.84 -0.66 2.73; Ni -2.59 1.43 0.14; Zr -2.82 -0.67 1.70"}, "moving_most_across_the_top": "the guest", "at_the_end": {"neighbours": {"Ni": {"count": 4, "shortest_Å": 2.4, "mean_Å": 2.56}, "Zr": {"count": 8, "shortest_Å": 2.4, "mean_Å": 3.06}}, "charge_e": -0.66, "volume_Å³": 19.9, "moment_μB": 0.0}, "jump_Å": 3.13, "neighbours_left_behind": 6, "other_atoms_that_moved_over_1_Å": ["Zr 1.9", "Zr 1.6", "Ni 1.2", "Zr 1.2", "Ni 1.2"], "band": [[0.0, 0.0], [0.1, 0.05], [0.1, 0.11], [0.1, 0.15], [0.4, 0.24], [1.1, 0.72], [1.7, 1.0], [1.8, 1.02], [2.2, 1.26], [2.7, 0.86], [3.1, 0.54]], "other_bands'_tops_eV": ["1.33", "1.83", "1.37 (unfinished)", "1.87 (unfinished)", "2.31 (unfinished)"], "moved_with_spin": false, "rise_in_the_cell's_pressure_from_start_to_top_GPa": 0.36}}], "run_times": ["a search for paths on the learned potential PET-MAD-S 1.6 (101 atoms): 3,696 s on 16 vCPUs (AMD EPYC).", "r²SCAN relaxations and elastic bands in our DFT code, for a guest in a void, 15 runs (101 atoms): 56 to 126 s each on one H200.", "searches for saddles and their ends with a learned potential, and not DFT, 7 runs (101 atoms): 68 to 218 s each on one shared H100.", "a search for paths on the learned potential PET-MAD-S 1.6, 2 runs (101 atoms): 2,036 to 3,404 s each on 4 vCPUs (AMD EPYC).", "searches for lower electronic states, and single points in r²SCAN, PBEsol and RPBE, in our DFT code, 9 runs (100 to 101 atoms): 38 to 153 s each on one H200.", "r²SCAN relaxation of an element's crystal in our DFT code (1 atoms): 9 s on 8 vCPUs (AMD EPYC).", "PBEsol relaxation of an element's crystal in our DFT code (1 atoms): 7 s on 8 vCPUs (AMD EPYC).", "RPBE relaxation of an element's crystal in our DFT code (1 atoms): 6 s on 8 vCPUs (AMD EPYC)."]}